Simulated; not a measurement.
{"series": "Capture at the levels of Re_Ti in tetragonal SrTiO₃", "what_changes": "the charge", "about": "These values are gathered from the members' own records, and the series may have further members that aren't given here. A pair of members is compared in the methods that have both. The methods disagree on it if two put it in opposite orders, each by more than any stated margin, and it's otherwise too close to tell if one is within that margin. Signs are counted likewise. A percentage is null where the mean size is within the margin. Agreement between methods doesn't show that they're right.", "quantities": [{"quantity": "the level above the valence band, in eV", "methods_and_checks": ["DFT, in supercells of 120 to 224 sites, with the screened hybrid HSE06, r²SCAN with 1/ε∞ of exact exchange (DD-r²SCAN), the middle-range hybrid HISS and plain r²SCAN. Each has its own band edges and its own curves, along the line between the two charges' minima. A small v is a vacancy. HSE06's levels passed their lab check, missing 55 measured ones, mostly in Si, Ge and GaN, by 0.13 eV on average (10% of the gap), while HISS's and r²SCAN's failed it. HSE06's differences within a host missed by 0.14 eV, nearly their own mean size, its only three in oxides were about 0.4 eV too shallow, and no gate oxide or silicon nitride was checked."], "members": [{"member": "(+3/+2)", "note": "Its own record has further notes.", "HSE06": 2.09, "DD-r²SCAN": 2.21, "HISS": 2.26, "r²SCAN": 1.61}, {"member": "(+2/+1)", "note": "Its own record has further notes.", "HSE06": 2.33, "DD-r²SCAN": 2.45, "HISS": 2.6, "r²SCAN": 1.77}, {"member": "(+1/0)", "note": "Its own record has further notes.", "HSE06": 2.47, "DD-r²SCAN": 2.6, "HISS": 2.84, "r²SCAN": 1.85}], "agreement": {"margin": 0.03, "all methods": {"on_each_member's_sign": {"disagree": 0}, "on_each_pair's_order": {"disagree": 0}}, "DD-r²SCAN against HSE06": {"on_each_member's_sign": {"disagree": 0}, "on_each_pair's_order": {"disagree": 0}, "mean_difference": 0.123, "mean_absolute_difference_as_percent_of_the_mean_size": 5.4, "mean_absolute_difference_in_changes_between_members_as_percent_of_their_mean_size": 2.6}, "HISS against HSE06": {"on_each_member's_sign": {"disagree": 0}, "on_each_pair's_order": {"disagree": 0}, "mean_difference": 0.27, "mean_absolute_difference_as_percent_of_the_mean_size": 11.8, "mean_absolute_difference_in_changes_between_members_as_percent_of_their_mean_size": 52.6}, "r²SCAN against HSE06": {"on_each_member's_sign": {"disagree": 0}, "on_each_pair's_order": {"disagree": 0}, "mean_difference": -0.553, "mean_absolute_difference_as_percent_of_the_mean_size": 24.1, "mean_absolute_difference_in_changes_between_members_as_percent_of_their_mean_size": 36.8}}}, {"quantity": "the mean of the two charges' relaxation energies, in eV", "methods_and_checks": ["DFT, in supercells of 120 to 224 sites, with the screened hybrid HSE06, r²SCAN with 1/ε∞ of exact exchange (DD-r²SCAN), the middle-range hybrid HISS and plain r²SCAN. Each has its own band edges and its own curves, along the line between the two charges' minima. A small v is a vacancy. These missed their lab check: 20 in HSE06, mostly in GaN, were too large by 0.17 eV on average (53% of their mean), as an offset and not a factor, though changes within a host were good to 28%."], "members": [{"member": "(+3/+2)", "note": "Its own record has further notes.", "HSE06": 0.95, "DD-r²SCAN": 0.95, "HISS": 1.05, "r²SCAN": 0.76}, {"member": "(+2/+1)", "note": "Its own record has further notes.", "HSE06": 0.93, "DD-r²SCAN": 0.93, "HISS": 1.06, "r²SCAN": 0.71}, {"member": "(+1/0)", "note": "Its own record has further notes.", "HSE06": 0.89, "DD-r²SCAN": 0.9, "HISS": 1.04, "r²SCAN": 0.67}], "agreement": {"margin": 0.03, "all methods": {"on_each_member's_sign": {"disagree": 0}, "on_each_pair's_order": {"agree": 0, "disagree": 0}}, "DD-r²SCAN against HSE06": {"on_each_member's_sign": {"disagree": 0}, "on_each_pair's_order": {"disagree": 0}, "mean_difference": 0.00333, "mean_absolute_difference_as_percent_of_the_mean_size": 0.4, "mean_absolute_difference_in_changes_between_members_as_percent_of_their_mean_size": 16.7}, "HISS against HSE06": {"on_each_member's_sign": {"disagree": 0}, "on_each_pair's_order": {"agree": 0, "disagree": 0}, "mean_difference": 0.127, "mean_absolute_difference_as_percent_of_the_mean_size": 13.7, "mean_absolute_difference_in_changes_between_members_as_percent_of_their_mean_size": 83.3}, "r²SCAN against HSE06": {"on_each_member's_sign": {"disagree": 0}, "on_each_pair's_order": {"disagree": 0}, "mean_difference": -0.21, "mean_absolute_difference_as_percent_of_the_mean_size": 22.7, "mean_absolute_difference_in_changes_between_members_as_percent_of_their_mean_size": 50.0}}}, {"quantity": "the classical barrier to capturing an electron, in eV, where the level is in the gap and the curves give one under 2.5", "methods_and_checks": ["DFT, in supercells of 120 to 224 sites, with the screened hybrid HSE06, r²SCAN with 1/ε∞ of exact exchange (DD-r²SCAN), the middle-range hybrid HISS and plain r²SCAN. Each has its own band edges and its own curves, along the line between the two charges' minima. A small v is a vacancy. These missed their lab check: half of 16 in HSE06 were 0.12 to 2.3 eV where the measured activation energy is under 0.09, so a high one doesn't show that the real capture is slow."], "members": [{"member": "(+3/+2)", "note": "Its own record has further notes. HSE06's, DD-r²SCAN's, HISS's and r²SCAN's rest on an extended curve.", "HSE06": 0.03, "r²SCAN": 0.0}, {"member": "(+2/+1)", "note": "Its own record has further notes. HSE06's, DD-r²SCAN's, HISS's and r²SCAN's rest on an extended curve.", "HSE06": 0.0, "DD-r²SCAN": 0.04, "HISS": 0.04, "r²SCAN": 0.01}, {"member": "(+1/0)", "note": "Its own record has further notes.", "HSE06": 0.0, "DD-r²SCAN": 0.02, "HISS": 0.01, "r²SCAN": 0.02}]}, {"quantity": "the classical barrier to capturing a hole, in eV, where the level is in the gap and the curves give one under 2.5", "methods_and_checks": ["DFT, in supercells of 120 to 224 sites, with the screened hybrid HSE06, r²SCAN with 1/ε∞ of exact exchange (DD-r²SCAN), the middle-range hybrid HISS and plain r²SCAN. Each has its own band edges and its own curves, along the line between the two charges' minima. A small v is a vacancy. These missed their lab check: half of 16 in HSE06 were 0.12 to 2.3 eV where the measured activation energy is under 0.09, so a high one doesn't show that the real capture is slow."], "members": [{"member": "(+3/+2)", "note": "Its own record has further notes."}, {"member": "(+2/+1)", "note": "Its own record has further notes. HSE06's, DD-r²SCAN's, HISS's and r²SCAN's rest on an extended curve."}, {"member": "(+1/0)", "note": "Its own record has further notes. HSE06's, DD-r²SCAN's, HISS's and r²SCAN's rest on an extended curve."}]}]}